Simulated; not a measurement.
{"formula": "KBiHgF6", "space_group": "P-31c", "property": "band gap", "method": {"name": "HSE06, without phonons or spin–orbit coupling, but for the values that name the coupling", "program": "dft"}, "notes": ["HSE06's band edges were sought on its k-mesh, at points where the ground state's bands lie at or near their edges, and where its own levels pointed to a narrower gap. So a place that symmetry doesn't fix is usually taken from those bands, and is only rough.", "The change that spin–orbit coupling makes to the gap is from HSE06 made self-consistent with it.", "Coordinates of k are in the reciprocal axes of the conventional cell."], "structure": {"cell": {"a": 6.255, "c": 10.139}, "sites": [["K", "2b", 0, 0, 0], ["Bi", "2c", "1/3", "2/3", 0.25], ["Hg", "2d", "2/3", "1/3", 0.25], ["F", "12i", 0.0057, 0.3666, 0.1385]], "relaxed_in": "r²SCAN", "starting_structure": "a calculated one from the Alexandria database"}, "values": {"band_gap_eV": 4.99, "gap_type": "indirect", "valence_top_at": "M", "conduction_bottom_at": "near k = (0.28, −0.14, 0.02)", "least_direct_gap_eV": 5.05, "least_direct_gap_at": "near k = (0.36, 0, 0)", "band_gap_with_spin_orbit_eV": 4.85, "gap_type_with_spin_orbit": "direct, or nearly so", "least_direct_gap_with_spin_orbit_eV": 4.85}, "ground_state": {"method": "r²SCAN", "program": "dft", "energy_above_hull_meV_per_atom": 91, "band_gap_eV": 3.87, "band_gap_with_spin_orbit_eV": 3.8, "magnetic_order": "none"}, "notes_on_the_results": {"on_the_method": {"known_error": "In our tests on ten ionic halides to which it gave 4 to 6 eV, HSE06 was 1.1 to 2.6 eV narrower than the measured band gap."}}, "run_times": {"this_property": ["HSE06 single point with band energies, 2 runs (18 atoms, bands at 4 k-points): 24 s (12 k-points) and 38 s (18 k-points) on 16 vCPUs (Intel Xeon).", "HSE06+SOC single point with band energies (18 atoms, 12 k-points, bands at 4 k-points): 2.1 min on 32 vCPUs (Intel Xeon).", "Together these used 85 vCPU-minutes."]}}